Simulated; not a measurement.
{"formula": "CoAgZn2", "space_group": "P4/mmm", "property": "relaxed structure and formation energy", "method": {"name": "r²SCAN", "program": "dft", "known_error": "On magnetic metals in our tests, it missed measured formation enthalpies by 0.08 eV per atom and volumes by 2% on average. Its competing phases and elements may have used any of our builds. Put on one zero, their energies agreed within 0.13 meV per atom in nine of ten, but about one magnetic run in fifty ended in another state."}, "notes": ["A learned potential took the relaxation's first steps, and DFT finished it. No distortion of lower symmetry was looked for, except any that an order of spins or orbitals brings, so the crystal may be unstable against one.", "The hull is built from a list of measured and predicted phases of these elements, in the same method. Most of those were relaxed by a learned potential and then loosely by DFT, which in a few left the potential's cell as it was.", "In our tests the cohesive energies of 22 transition metals missed by 0.4 eV per atom on average, and a compound carries its elements' errors in proportion.", "The states at the Fermi level are averaged over about 0.1 eV.", "The formation energy is relative to ferromagnetic fcc Co (lower in r²SCAN than its usual form), fcc Ag and hcp Zn.", "Our list of phases has no other structure of this formula, so none was compared.", "r²SCAN puts the magnetic metals Cr, Fe and Co too low in energy beside many of their compounds, so one that has been made can seem unstable, most of all where that element is among its competing phases. In our tests, the formation energies of CoSb, Co₂P, Zr₂Co, HfCo₂, FeGe, FeSi and Cr₃Si lay about 0.1 to 0.2 eV per atom above measured ones, but those of Pt's alloys with Cr or Fe (CrPt₃, FePt, FePt₃ and Fe₃Pt) lay about as far below.", "r²SCAN can give a metal moments that are too large, or that the real one lacks, and can choose the wrong order."], "structure": {"cell": {"a": 2.961, "c": 6.263}, "sites": [["Co", "1a", 0, 0, 0], ["Ag", "1b", 0, 0, 0.5], ["Zn", "2h", 0.5, 0.5, 0.2157]], "relaxed_in": "r²SCAN", "before_relaxation": {"source": "a calculated one from the Alexandria database", "space_group": "P4/mmm", "cell": {"a": 2.878, "c": 6.758}, "sites": [["Co", "1a", 0, 0, 0], ["Ag", "1b", 0, 0, 0.5], ["Zn", "2h", 0.5, 0.5, 0.2128]]}}, "values": {"formation_energy_eV_per_atom": -0.005, "energy_above_hull_meV_per_atom": 52, "cohesive_energy_eV_per_atom": 2.64, "band_gap_eV": 0.0, "states_at_fermi_level_per_eV_per_atom": 0.27, "unenhanced_sommerfeld_coefficient_mJ_per_K2_per_mol_of_atoms": 0.63, "density_g_per_cm3": 9.0, "volume_Å3_per_atom": 13.73, "magnetic_order": "antiferromagnetic", "kind_of_order_is_decided_in_this_method": true, "net_moment_μB_per_formula_unit": 0.0, "dimensions_of_bonding": 3, "is_polar": false, "nearest_neighbours_Å": {"Co–Zn": 2.49, "Ag–Zn": 2.75}, "neighbours": {"Co": "8 Zn at 2.49 Å [cube]", "Ag": "8 Zn at 2.75 Å and 4 Ag at 2.96 Å", "Zn": "4 Co at 2.49 Å, 5 Zn (1 at 2.70 and 4 at 2.96 Å) and 4 Ag at 2.75 Å"}, "shortest_distances_of_other_pairs_Å": {"Co–Co": 2.96, "Co–Ag": 3.13}, "lowest_mixture_of_other_formulas": [{"formula": "Co2Zn3", "space_group": "P4_132", "share_of_atoms": 0.625, "formation_energy_eV_per_atom": -0.069, "structure_is_from": "our own calculations"}, {"formula": "Ag2Zn", "space_group": "P-62m", "share_of_atoms": 0.375, "formation_energy_eV_per_atom": -0.038, "structure_is_from": "Alexandria"}], "energy_above_that_mixture_meV_per_atom": 52}, "notes_on_the_results": {"notes": ["Its electrons could fill whole bands, but these overlap the next by at least 1.94 eV."]}, "run_times": {"relaxation_and_ground_state": ["The learned potential PET-OMat, first guess at the structure, which DFT may not use (4 atoms): 9 s on 4 vCPUs (Intel Xeon).", "r²SCAN single point, 25 runs: from 7 s (4 atoms, 768 k-points, light settings) to 30 s (8 atoms, 384 k-points, spin-polarised, light settings) on 4 vCPUs (AMD EPYC), summing to 6.5 min.", "r²SCAN single point, 5 runs (spin-polarised): from 14 s (8 atoms, 840 k-points) to 85 s (16 atoms, 1,152 k-points) on 16 vCPUs (AMD EPYC), summing to 2.8 min.", "r²SCAN relaxation, 5 runs (4 atoms): from 10 s (648 k-points, 7 steps) to 39 s (648 k-points, spin-polarised, 13 steps) on 4 vCPUs (AMD EPYC), summing to 2.0 min.", "r²SCAN relaxation, 11 runs (spin-polarised): from 7 s (8 atoms, 384 k-points, 2 steps) to 45 s (8 atoms, 360 k-points, 20 steps) on 16 vCPUs (AMD EPYC), summing to 4.2 min.", "r²SCAN relaxation, 2 runs (8 atoms, spin-polarised): 11 min (360 k-points, 13 steps) and 18 min (840 k-points, 10 steps) on 16 vCPUs (AMD EPYC).", "r²SCAN single point, 2 runs (8 atoms, spin-polarised): 2.0 min (840 k-points) and 3.5 min (800 k-points) on 16 vCPUs (AMD EPYC).", "r²SCAN single point with band energies (8 atoms, 810 k-points, bands at 193 k-points, spin-polarised): 15 s on 16 vCPUs (AMD EPYC).", "Together these used 12 vCPU-hours."]}}